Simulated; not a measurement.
{"property": "core-level binding energies and their shifts (XPS)", "surface": "amorphous InGaZnO₄ with 6.9 OH per nm²", "species": "H2O (water), adsorbed whole. Its O is bonded to 1 Ga of the surface. It donates 1 hydrogen bond.", "structure_from": "r²SCAN+rVV10 in our DFT code relaxed it, after a search with a learned potential. It's the lowest structure found in which the adsorbate stays whole, and its reactions, which may lead lower, weren't searched for. In that functional it lies at -1.09 eV from the clean slab and the free adsorbate.", "series": ["Core levels after adsorption of the hydrides of C, N, O and F on amorphous InGaZnO₄ with 6.9 OH per nm², changing the element", "Core levels after adsorption of water and the alcohols, ROH, on amorphous InGaZnO₄ with 6.9 OH per nm², changing the group R", "Core levels after adsorption of OHx on amorphous InGaZnO₄ with 6.9 OH per nm², changing the number of H", "Core levels after adsorption of oxidants on amorphous InGaZnO₄ with 6.9 OH per nm², changing the oxidant", "Core levels after adsorption of H2O on hydroxylated amorphous oxides, changing the oxide"], "slab": "The slab was cut from a glass that the learned potential PET-MAD-S 1.6 quenched from the melt, and that r²SCAN+rVV10 relaxed to zero stress. Its lower part is held, and carries three split water molecules. That potential placed the water, and annealed the slab, and r²SCAN+rVV10 then chose among several forms. Here its cell has 56 O, 12 Zn, 12 In, 12 Ga and 16 H in all, on 1.16 nm², which makes 0.86 of the added species per nm². This is one patch of 1.2 nm² of one glass, whose sites differ from each other and from other patches'. The clean face is metastable, as a rearranged form of a slab of 105 atoms lies about 0.4 eV lower in r²SCAN+rVV10.", "definition": "A binding energy is the energy that takes one electron out of that atom's core shell, with the other electrons relaxed and the nuclei held, as in the main line of an X-ray photoelectron spectrum (XPS). It counts from the clean face's vacuum level, with the substrate's own lines held where they are on the clean face, as spectra are aligned in practice. A measured spectrum counts from the sample's Fermi level, and so lies several eV lower, so it's the distances between the lines here, the substrate's included, that compare with one. A shift is this line less the other, so that a positive one is a higher binding energy. Its initial-state part is the change in the depth of the shell's Kohn–Sham level without a hole, and its final-state part is the rest, which is negative where the hole is better screened. Satellites, multiplets and vibrations are left out.", "method": "Plane-wave PAW DFT in VASP 6.6.1, in r²SCAN, HSE06 and PBEsol, all on that one structure, with a cutoff of 450 eV, real-space projectors, Gaussian smearing of 0.05 eV, the Γ point, and the Coulomb kernel cut off across the vacuum. The PAW files are O, Zn, In_d, Ga_d and H. Each energy is the difference of two self-consistent total energies, with and without the hole (ΔSCF). The hole is spherical and has no spin, and the rest of the core is frozen. The runs have no spin. The electron leaves the slab. Our own classical correction turns the thin slab, with a hole in every cell, into a thick solid with one hole. It treats the hole as a charge in a layered dielectric (after Komsa and Pasquarello, Phys. Rev. Lett. 110, 095505, 2013), whose permittivity is the slab's own answer to a field in r²SCAN. With a hole the bands' fillings are held, with few or no empty bands, so VASP's warnings of too few bands and of their order are expected. The energy is minimised until a step gains under 3 meV, or for at most 16 steps (twice, if those still gain over 30), in PBEsol from the ground state's orbitals, and then in each other functional from the last one's. That aims at the state which grows out of the ground state, though where the hole pulls an empty level down, electrons can drift into it. Charges are Bader's, from critic2, and count the hole's own. They're only a rough guide to a shift, since a hole makes its atom's basin swell, and the border between two atoms of one element moves easily. So a species' gain of Bader electrons overstates what the hole draws from the slab, most of all where its atom is bonded to the surface. A bond here is a distance within about 0.4 Å of the sum of two covalent radii.", "scale": "The calculation gives only differences, so each functional is made to match one measured line of each element, which no shift depends on: O 1s at 539.9 eV in H2O gas (as given by Ozaki et al., 2016); Ga 2p3/2 at 1116.4 eV from the Fermi level in gallium (as given by the X-Ray Data Booklet), with HSE06 made to match r²SCAN on GaMe3 gas instead; In 3d5/2 at 443.9 eV from the Fermi level in indium (as given by the X-Ray Data Booklet), with HSE06 made to match r²SCAN on InMe3 gas instead; Zn 2p3/2 at 1021.8 eV from the Fermi level in zinc (as given by the X-Ray Data Booklet), with HSE06 made to match r²SCAN on ZnMe2 gas instead. ", "known_errors": "Our lab check was on OH, water and small molecules on oxides, half of them on TiO₂. r²SCAN missed 14 measured shifts between two lines of one element in one sample by 0.30 eV on average, or 11% of their mean size (HSE06 by 0.31 eV and PBEsol by 0.29 eV), and by 1.1 at most, and had the right sign in 14 of the 14 of 0.2 eV or more. It missed 4 distances between lines of unlike elements by 0.34 eV on average, or 0.16% (HSE06 by 0.26 eV and PBEsol by 0.53 eV), and by 0.5 at most. That met our own marks. It had no case like this one, with such a species on this sort of substrate, so these values' errors may be larger. The scale of Ga, In and Zn is set in a metallic crystal, and carries over to other materials less well. On such scales r²SCAN's binding energies of gases were off from measurements by -0.1 to +0.1 eV for Sn, -1.2 to -0.3 eV for Ti, -1.1 to -0.3 eV for Cr, +0.3 to +0.4 eV for Fe and +0.2 to +0.9 eV for Co (at most 0.3%), and no other element was tested. A distance between such a line and another element's has that error too, and shifts between like compounds should be surer. On the molecules by which we chose the PAW files, r²SCAN's shifts differed on average from those of all-electron PySCF, whose whole core relaxes, by 0.03 eV for O (2%; 8 molecules; 0.05 eV in the final-state part alone), 0.04 eV for Ga (2%; 4 molecules; 0.29 eV in the final-state part alone), 0.04 eV for In (2%; 3 molecules; 0.08 eV in the final-state part alone) and 0.14 eV for Zn (6%; 3 molecules; 0.29 eV in the final-state part alone). In tests on a few insulators and semiconductors, a line moved by 0.03 eV on average and 0.16 at most with the holes twice as far apart, at the same coverage (21 holes, in PBEsol); by 0.03 eV on average and 0.10 at most with a thicker slab (9 holes, in PBEsol); by 0.01 eV on average and 0.08 at most with a finer k-mesh (15 holes, in PBEsol); by 0.03 eV on average and 0.13 at most with a cutoff of 600 eV and exact projectors (9 holes, in r²SCAN). Between our thin slabs of one compound, the distance of the substrate's own lines from each other varies by up to about 0.4 eV (0.7 in SrTiO₃). No shift of a surface species from a free molecule was checked against measurements, and such a one also has the error of the face's vacuum level. The lines are for this coverage, and include the field of the species in the other cells. In three PBEsol tests outside metals, a quarter of the coverage moved a line by 0.14 to 0.37 eV, or 14 to 27% of the species' change to the vacuum level. A line also depends on its structure: bonds 0.02 Å shorter moved one molecule's Hf 4f by 0.22 eV.", "substrate": {"about": "Its own lines are of a hole on one atom near the clean slab's middle, which is only 5 Å under its outermost atoms, moved by their initial-state shifts to the mean of that element's atoms there.", "binding_energy_eV": {"In 3d5/2": {"r²SCAN": 448.97, "HSE06": 449.05, "PBEsol": 448.82}, "Ga 2p3/2": {"r²SCAN": 1121.72, "HSE06": 1121.84, "PBEsol": 1121.49}, "Zn 2p3/2": {"r²SCAN": 1025.85, "HSE06": 1025.97, "PBEsol": 1025.75}, "O 1s": {"r²SCAN": 534.55, "HSE06": 534.54, "PBEsol": 534.64}}, "standard_deviation_of_those_atoms'_levels_in_r²SCAN_eV": {"In": 0.35, "Ga": 0.36, "Zn": 0.21, "O": 0.43}, "electronic_permittivity_in_the_slab's_middle_in_r²SCAN": 4.0, "change_of_the_vacuum_level_from_the_clean_face's_in_r²SCAN_eV": -0.15}, "lines": [{"line": "O 1s", "atom": "O1", "which_is": "O in H2O, bonded to 2 H, and to Ga of the surface", "atoms_like_it_with_itself": 1, "bond_lengths_ang": {"H": [0.97, 1.0], "surface Ga": [2.19]}, "hydrogen_bonds": ["donated to O, 1.62 Å from the H"], "height_over_the_clean_face's_outermost_heavy_atom_ang": -1.5, "binding_energy_eV": {"r²SCAN": 537.72, "HSE06": 537.76, "PBEsol": 537.56}, "shifts": [{"from": "the substrate's own line", "eV": {"r²SCAN": 3.18, "HSE06": 3.23, "PBEsol": 2.92}, "initial-state_part_in_r²SCAN_eV": 1.26, "final-state_part_in_r²SCAN_eV": 1.92}, {"from": "free H2O's O bonded to 2 H", "eV": {"r²SCAN": -2.17, "HSE06": -2.14, "PBEsol": -2.34}, "initial-state_part_in_r²SCAN_eV": 0.42, "final-state_part_in_r²SCAN_eV": -2.59}], "in_r²SCAN": {"bader_charge_without_and_with_the_hole_e": [-1.33, -0.85], "species'_gain_of_bader_electrons_with_the_hole": 0.24, "correction_for_the_hole's_images_already_included_eV": 2.59}}, {"line": "Ga 2p3/2", "atom": "Ga2", "which_is": "surface Ga bonded to 4 O, and to O of the species", "atoms_like_it_with_itself": 1, "bond_lengths_ang": {"O": [1.85, 1.9, 1.91, 1.93], "species O": [2.19]}, "height_over_the_clean_face's_outermost_heavy_atom_ang": -2.6, "binding_energy_eV": {"r²SCAN": 1122.23, "HSE06": 1122.39, "PBEsol": 1121.99}, "shifts": [{"from": "the substrate's own line", "eV": {"r²SCAN": 0.51, "HSE06": 0.55, "PBEsol": 0.5}, "initial-state_part_in_r²SCAN_eV": 0.13, "final-state_part_in_r²SCAN_eV": 0.38}], "in_r²SCAN": {"bader_charge_without_and_with_the_hole_e": [1.95, 2.34], "correction_for_the_hole's_images_already_included_eV": 2.48}}], "agreement_of_the_functionals": {"shifts_whose_sign_they_agree_on": 3, "shifts_whose_sign_they_disagree_on": 0, "their_mean_span": "0.19 eV, or 9% of the shifts' mean size"}, "clean_face's_top_atoms'_binding_energies_in_r²SCAN_eV": ["O bonded to H, Ga and In, 2.7 Å deep: 535.99", "O bonded to H, Ga and In, 0.3 Å deep: 537.20", "Ga bonded to 4 O, 2.0 Å deep: 1121.90", "Ga bonded to 4 O, 2.5 Å deep: 1122.23", "O bonded to H and Ga, 0.0 Å deep: 536.09", "O bonded to H and Ga, 0.4 Å deep: 536.46", "O bonded to H and 2 Zn, 1.8 Å deep: 536.45", "O bonded to H, In and Zn, 0.5 Å deep: 535.83", "Ga bonded to 5 O, 1.8 Å deep: 1122.26"], "structure": {"about": "In Å, with z along the outward normal. The atoms with lines are numbered, and the rest of the species and the slab's nearest atoms follow.", "cell_ang": [[10.829, 0.0, 0.0], [0.318, 10.751, 0.0], [0.0, 0.0, 23.0]], "atoms": ["O1 0.00 0.00 0.00", "Ga2 -0.38 -1.83 -1.14", "H 0.76 0.29 0.59", "H -0.02 0.61 -0.75", "O 1.92 0.98 1.48", "O -0.91 -0.61 -2.42", "O -1.58 -2.14 0.29", "O -0.70 -3.45 -2.10", "O 1.49 -2.30 -1.00", "H 1.56 1.86 1.67", "H -1.53 -1.36 0.86", "Ga 3.39 1.19 0.44", "O 2.04 0.52 -2.80", "O 0.86 3.21 -1.78", "In 1.34 -3.92 -2.41", "Zn 0.51 -0.64 -3.75", "Zn -1.03 3.44 -1.90", "O -1.84 2.13 -3.12", "O 1.33 -2.38 -4.06", "Ga -2.22 -3.96 -3.14", "Ga 1.99 2.35 -2.95", "O 3.99 -0.31 -0.44", "In -2.84 0.23 -2.76", "O 1.13 3.76 1.16", "H -3.26 2.07 -0.75"]}, "run_times": ["the ground state of a slab in VASP, in PBEsol and then r²SCAN and then HSE06, with its answer to a field (108 atoms): 1,261 s on 16 vCPUs (AMD EPYC).", "a core hole of a slab in VASP, in PBEsol and then r²SCAN and then HSE06, 2 runs (108 atoms): 954 to 1,015 s each on 16 vCPUs (AMD EPYC)."]}